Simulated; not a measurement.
{"formula": "Ba2Mg12Si7", "space_group": "P-6", "property": "refractive index and optical absorption", "method": {"name": "r²SCAN with spin–orbit coupling, by independent particles, with the shift that would give HSE06's gap without the coupling, and without excitons, local fields or phonons", "program": "dft"}, "notes": ["Optical spectrum by independent particles, in the DFT code with r²SCAN and spin–orbit coupling, on the structure that r²SCAN relaxed, without excitons, local fields or phonons. Each transition is smeared by 0.1 eV, which limits how well an onset is placed."], "caution": "Some of these results are doubtful; see the notes after them.", "values": {"refractive_index_at_589_nm": null, "onset_of_direct_absorption_at_1_per_μm_eV": null}, "structure": {"cell": {"a": 11.01, "c": 4.378}, "sites": [["Ba", "1a", 0, 0, 0], ["Ba", "1d", "1/3", "2/3", 0.5], ["Mg", "3j", 0.0935, 0.3891, 0], ["Mg", "3j", 0.3913, 0.2141, 0], ["Mg", "3k", 0.0506, 0.7616, 0.5], ["Mg", "3k", 0.5436, 0.1187, 0.5], ["Si", "1e", "2/3", "1/3", 0], ["Si", "3j", 0.0771, 0.6318, 0], ["Si", "3k", 0.2615, 0.0414, 0.5]], "relaxed_in": "r²SCAN", "starting_structure": "a guess, made by putting other elements into another crystal's structure, and relaxing or resizing it with learned potentials"}, "ground_state": {"method": "r²SCAN", "program": "dft", "energy_above_hull_meV_per_atom": 4, "magnetic_order": "none"}, "notes_on_the_results": {"notes": ["Since the unshifted direct gap with the coupling is so narrow, none of the figures in these notes is given as a value.", "Every transition is moved up by 0.10 eV, which without the coupling would make the least direct gap 0.22 eV, as in HSE06. The coupling leaves r²SCAN's least direct gap as it is. It leaves r²SCAN's band gap as it is, so the band gap is taken as the 0.18 eV in HSE06.", "Averaged over polarisations, absorption reaches 1 per μm (10⁴ cm⁻¹) at 0.97 eV, which is 0.79 eV above the band gap of 0.18 eV, and 10 per μm at 1.42 eV. At 589 nm (2.10 eV) it is 55 per μm. Direct absorption that is under 1 per μm, but can still matter in a thick piece, begins at the least direct gap of 0.22 eV.", "Some polarisation reaches 1 per μm at 0.62 eV, and at 1.02 eV all of them do, a spread of 0.40 eV. By axis, it is first reached at 1.02 eV across c and 0.62 eV along c. In between, the strongest absorption falls back to 1.1 per μm, at 0.86 eV.", "Up to 7 eV, the mean ε₂, smoothed by 0.1 eV, has a peak of 31 at 2.9 eV.", "With the ions held, the mean permittivity is 19.05 in the static limit, for a long-wave index of 4.36 and a birefringence of 0.016. At 589 nm the mean refractive index is 5.42 (5.17 across c and 5.90 along c), with a birefringence of 0.734. That photon's energy lies above the direct gap, so the index there is the real part of a complex one, and can change fast with the wavelength. The mean index doesn't rise from 656 nm to 486, where it is 5.80 and 4.65, so it has no Abbe number.", "Sunlight (AM1.5G) offers 69.0 mA/cm² above the band gap of 0.18 eV, of which a film 500 nm thick on a mirror, with no reflection at its front, absorbs 55.7. With only the radiative loss of a perfect absorber with that gap, the film's efficiency would be 0.7%.", "Without the coupling, by the same functional and shift, absorption would reach 1 per μm at 0.97 eV, which is 0.79 eV above its band gap of 0.18 eV; the spread between polarisations would be 0.40 eV; at 589 nm the absorption would be 50 per μm and the index 5.42; the film's efficiency would be 0.7%.", "The coupling could be strong enough here to have inverted the bands, which this crystal's symmetry wouldn't show. If it has, this isn't an ordinary insulator's spectrum. With the coupling the unshifted direct gap is under 0.15 eV. In this sum one k-point at so narrow a gap stands for its whole cell of the mesh, or is missed, so the absorption near the edge and the permittivity can be out several times over.", "The remaining notes are on the crystal's structure and ground state.", "Learned potentials relaxed some other structures of this formula and put them higher, and DFT didn't calculate them, so one may still be lower.", "In r²SCAN, a gap as narrow as this crystal's is often half the real one, or less."], "on_the_method": {"known_error": "Our tests don't cover a spectrum that fails its checks."}}, "run_times": {"this_property": ["r²SCAN single point (21 atoms, 24 k-points): 15 s on 4 vCPUs (AMD EPYC).", "HSE06 single point with band energies, 3 runs (21 atoms, 54 k-points): from 45 s (bands at 2 k-points) to 60 s (bands at 3 k-points) on 32 vCPUs (AMD EPYC), summing to 2.8 min.", "r²SCAN+SOC single point with band energies (21 atoms, 54 k-points, with a search for the band edges over many further k-points): 26 s on 16 vCPUs (AMD EPYC).", "r²SCAN+SOC ground state and band symmetries (21 atoms, 96 k-points): 1.8 min on 16 vCPUs (AMD EPYC).", "r²SCAN+SOC single point with independent-particle optics (21 atoms, 63 k-points, 1,701-point k-mesh for the optics, 362 bands): 13 min on 16 vCPUs (AMD EPYC).", "r²SCAN single point with independent-particle optics, 2 runs (21 atoms, 181 bands): 52 s (128 k-points, k·p interpolation between the k-points) and 93 s (63 k-points, 1,701-point k-mesh for the optics) on 16 vCPUs (AMD EPYC).", "Together these used 6.1 vCPU-hours."]}}